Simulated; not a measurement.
{"formula": "BaTaV2O8", "space_group": "P1", "property": "phonon spectrum", "method": {"name": "harmonic phonons by finite displacements in r²SCAN+U", "program": "Our DFT code for the forces and phonopy 4.13 for the interpolation, with our own scripts for the force constants and sums", "known_error": "In our tests of r²SCAN, 11 of 136 crystals with a measured structure had an imaginary mode, and in 7 crystals whose lowest mode was at 20i to 73i cm⁻¹, VASP's lay within 9 cm⁻¹ of it."}, "notes": ["The force constants are from frozen waves at 8 distinct wavevectors, on a superlattice that is at least 11 Å across.", "The LO–TO splitting is from Born charges and ε∞ found by perturbation theory in our DFT code with PBEsol+U, on the crystal as relaxed in PBEsol+U, with a U of 2.4 eV on V, so the longitudinal modes and the highest frequency are less sure than the rest.", "The optical frequencies at Γ are without the shift of the longitudinal modes.", "The zone's boundary is listed only where a wave doubles the cell.", "The dispersion's lines are in the reciprocal axes of the conventional cell, and run from Γ up to the wave that doubles the primitive cell. A point with * is interpolated, which is least sure for the lowest branches, and can make a real mode imaginary. At ζ = 0 the longitudinal modes have their shift for that direction.", "A negative frequency is an imaginary one.", "Wavevectors q are in the reciprocal axes of the conventional cell.", "The values leave out spin–orbit coupling.", "The remaining notes are on the crystal's structure and ground state.", "r²SCAN+U can choose the wrong magnetic order, or give one to a crystal that really has none.", "A U can give moments to a compound with one d electron that really has none, as it does the metal SrVO₃, and VO₂, whose ions really pair.", "With a U, an order of the d orbitals can distort a crystal far more than it really does."], "caution": "Some of these results are doubtful; see the notes after them.", "values": {"has_imaginary_modes": true, "most_imaginary_frequency_cm-1": -42, "most_imaginary_at": "q = (0, 0, 1/2)", "highest_frequency_cm-1": 997, "optical_frequencies_at_gamma_cm-1": [29, 48, 55, 87, 89, 120, 129, 145, 157, 177, 190, 201, 219, 227, 260, 271, 286, 340, 353, 359, 376, 402, 416, 419, 428, 665, 708, 734, 775, 809, 913, 946, 972], "highest_longitudinal_frequency_at_gamma_cm-1": 977, "frequencies_at_zone_boundary_cm-1": {"q = (0, 0, 1/2)": [-42, -11, 41, 50, 53, 77, 89, 91, 123, 129, 144, 152, 180, 196, 198, 228, 229, 264, 272, 285, 353, 358, 375, 384, 399, 416, 420, 429, 665, 708, 735, 776, 860, 939, 960, 981], "q = (1/2, 1/2, 1/2)": [-32, 43, 58, 80, 87, 100, 111, 119, 150, 166, 180, 184, 197, 214, 224, 230, 232, 272, 276, 288, 297, 320, 347, 373, 381, 419, 429, 436, 649, 735, 768, 807, 860, 913, 940, 987], "q = (0, 1/2, 1/2)": [-25, 48, 58, 79, 89, 101, 113, 116, 160, 175, 180, 187, 196, 200, 216, 230, 238, 267, 273, 280, 293, 318, 343, 370, 381, 416, 428, 445, 699, 745, 770, 789, 866, 913, 939, 988], "q = (1/2, 0, 1/2)": [-12, 46, 55, 77, 88, 102, 111, 137, 150, 176, 179, 187, 191, 208, 219, 229, 240, 270, 274, 290, 295, 314, 346, 372, 397, 411, 427, 436, 691, 751, 756, 799, 863, 913, 939, 987], "q = (1/2, 1/2, 0)": [8, 41, 50, 57, 70, 110, 112, 119, 154, 178, 181, 186, 204, 206, 214, 230, 232, 269, 280, 288, 296, 310, 349, 377, 386, 416, 423, 450, 649, 735, 763, 826, 856, 912, 937, 990], "q = (1/2, 0, 0)": [17, 35, 46, 58, 76, 111, 117, 146, 160, 170, 180, 181, 201, 209, 221, 227, 236, 270, 276, 290, 295, 303, 346, 380, 398, 417, 422, 441, 690, 749, 752, 819, 858, 910, 937, 991], "q = (0, 1/2, 0)": [19, 37, 48, 52, 76, 107, 116, 123, 160, 171, 184, 191, 195, 208, 218, 223, 238, 267, 277, 280, 292, 306, 346, 376, 386, 414, 420, 457, 698, 740, 770, 805, 858, 911, 939, 997]}, "dispersion_cm-1": {"(ζ, 0, 0)": {"ζ = 0": [0, 0, 0, 34, 51, 58, 88, 89, 129, 139, 146, 158, 187, 199, 219, 227, 240, 261, 284, 306, 340, 354, 361, 376, 402, 418, 419, 428, 690, 730, 775, 808, 883, 914, 946, 972], "ζ = 1/12*": [-14, -7, 29, 42, 55, 63, 91, 95, 129, 141, 149, 158, 188, 198, 215, 228, 243, 261, 283, 305, 331, 355, 362, 376, 400, 417, 420, 429, 691, 731, 774, 809, 879, 914, 945, 974], "ζ = 1/4*": [13, 22, 46, 54, 73, 93, 116, 125, 129, 152, 160, 175, 195, 201, 208, 231, 235, 269, 273, 292, 313, 341, 359, 379, 398, 417, 421, 435, 691, 736, 769, 816, 863, 913, 942, 985], "ζ = 1/2": [17, 35, 46, 58, 76, 111, 117, 146, 160, 170, 180, 181, 201, 209, 221, 227, 236, 270, 276, 290, 295, 303, 346, 380, 398, 417, 422, 441, 690, 749, 752, 819, 858, 910, 937, 991]}, "(0, ζ, 0)": {"ζ = 0": [0, 0, 0, 31, 51, 55, 88, 89, 129, 130, 145, 157, 180, 201, 211, 219, 244, 261, 285, 317, 340, 355, 362, 377, 402, 417, 419, 429, 703, 729, 775, 808, 873, 913, 946, 972], "ζ = 1/12*": [-5, 11, 26, 38, 56, 60, 89, 95, 129, 130, 149, 161, 181, 200, 210, 214, 249, 261, 284, 315, 333, 353, 363, 378, 399, 417, 421, 431, 703, 730, 775, 809, 870, 913, 946, 975], "ζ = 1/4*": [11, 26, 43, 51, 75, 91, 114, 121, 128, 134, 168, 176, 194, 200, 205, 212, 247, 267, 276, 291, 319, 337, 358, 377, 390, 416, 423, 444, 701, 735, 772, 812, 857, 913, 942, 988], "ζ = 1/2": [19, 37, 48, 52, 76, 107, 116, 123, 160, 171, 184, 191, 195, 208, 218, 223, 238, 267, 277, 280, 292, 306, 346, 376, 386, 414, 420, 457, 698, 740, 770, 805, 858, 911, 939, 997]}, "(0, 0, ζ)": {"ζ = 0": [0, 0, 0, 29, 48, 55, 88, 89, 120, 145, 154, 158, 177, 190, 201, 224, 228, 268, 271, 286, 353, 359, 373, 382, 403, 417, 419, 428, 665, 708, 735, 776, 853, 936, 962, 977], "ζ = 1/4*": [-25, 23, 32, 43, 48, 52, 89, 91, 121, 144, 145, 156, 178, 193, 199, 226, 229, 266, 272, 286, 353, 359, 374, 383, 401, 417, 419, 428, 665, 708, 735, 776, 857, 937, 961, 979], "ζ = 1/2": [-42, -11, 41, 50, 53, 77, 89, 91, 123, 129, 144, 152, 180, 196, 198, 228, 229, 264, 272, 285, 353, 358, 375, 384, 399, 416, 420, 429, 665, 708, 735, 776, 860, 939, 960, 981]}}, "density_of_states": {"bin_width_cm-1": 50, "percent_of_modes": [6, 9, 9, 12, 10, 9, 6, 7, 8, 0, 0, 0, 0, 2, 3, 4, 2, 3, 5, 3], "percent_imaginary": 1.1}, "mean_frequency_cm-1": null, "zero_point_energy_meV_per_atom": null, "vibrational_entropy_J_per_K_mol_atoms": null, "isochoric_heat_capacity_J_per_K_mol_atoms": null}, "structure": {"cell": {"a": 5.544, "b": 5.61, "c": 7.212, "alpha": 89.59, "beta": 89.69, "gamma": 60.72}, "sites": [["Ba", "1a", 0, 0, 0], ["Ta", "1a", 0.9936, 0.9808, 0.4941], ["V", "1a", 0.3281, 0.3193, 0.2486], ["V", "1a", 0.6627, 0.6399, 0.7483], ["O", "1a", 0.1577, 0.1375, 0.3424], ["O", "1a", 0.1598, 0.6586, 0.3387], ["O", "1a", 0.3214, 0.8174, 0.6763], ["O", "1a", 0.3298, 0.278, 0.0215], ["O", "1a", 0.6605, 0.6214, 0.9756], ["O", "1a", 0.6774, 0.123, 0.3401], ["O", "1a", 0.8305, 0.303, 0.6701], ["O", "1a", 0.8384, 0.8119, 0.6832]], "relaxed_in": "r²SCAN+U (U = 1 eV on V)", "starting_structure": "a calculated one from the Alexandria database"}, "ground_state": {"method": "r²SCAN+U", "program": "our DFT code", "energy_above_hull_meV_per_atom": 70, "magnetic_order": "antiferromagnetic", "kind_of_order_is_decided_in_this_method": false}, "notes_on_the_results": {"notes": ["There are imaginary modes at 4 of the 8 wavevectors that were calculated. The lowest calculated mode is 42i cm⁻¹ at q = (0, 0, 1/2). It has 53% of its kinetic energy on Ba and 39% on O. O moves furthest. So the crystal would distort at 0 K, unless zero-point motion prevents it. Heat can make such a structure stable, which harmonic phonons can't show.", "The sums over the modes don't count as values, since they need every mode to be real. With every imaginary mode, which is 1.1% of all, taken as a real one of the same size, the sums over the zone give a mean frequency of 357 cm⁻¹, a zero-point energy of 66.4 meV per atom, and at 298 K an entropy of 24.4 and a heat capacity of 19.0 J/(K·mol of atoms). The lowest gap in the spectrum runs from 404 to 411 cm⁻¹.", "The forces are those of its calculated antiferromagnetic order at 0 K.", "Its d or f orbitals are ordered, and how its modes split depends on which of their states the search found.", "The remaining notes are on the crystal's structure and ground state.", "The crystal's relaxation began in space group P-3m1 with 12 atoms in the primitive cell, and didn't keep that symmetry.", "Against the structure on which the magnetic orders were first compared, the lowest one's relaxation strains the crystal by up to 1.3% and shifts atoms by up to 0.20 Å."]}, "run_times": {"this_property": ["Our DFT code, r²SCAN+U single point, 325 runs (spin-polarised): from 34 s (24 atoms, 192 k-points) to 5.5 min (48 atoms, 96 k-points) on 16 vCPUs, summing to 12 h.", "Our DFT code, PBEsol+U single point, 4 runs (24 atoms, spin-polarised): from 27 s (18 k-points, light settings) to 48 s (24 k-points) on 4 vCPUs (Intel Xeon), summing to 2.4 min.", "Our DFT code, PBEsol+U single point (24 atoms, 128 k-points, spin-polarised): 49 s on 16 vCPUs (Intel Xeon).", "Our DFT code, PBEsol+U search for the lowest filling of the orbitals, 2 runs (24 atoms, 8 k-points, spin-polarised, light settings): 22 to 39 s each on 4 vCPUs (Intel Xeon).", "Our DFT code, PBEsol+U relaxation, 2 runs (24 atoms, spin-polarised): 20 s (96 k-points, 2 steps) and 47 s (48 k-points, 15 steps) on 16 vCPUs (AMD EPYC).", "Our DFT code, PBEsol+U single point with band energies, 3 runs (24 atoms, 96 k-points, spin-polarised): from 54 s (bands at 15 k-points) to 2.4 min (bands at 45 k-points) on 16 vCPUs, summing to 5.2 min.", "Our DFT code, PBEsol+U DFPT permittivity and Born charges with their ground state (24 atoms, 96 k-points, further k-points of its own for the field's response, spin-polarised): 3.6 min on 16 vCPUs (Intel Xeon).", "phonopy, phonon spectrum and thermal properties from given force constants (12 atoms): 5 s on 4 vCPUs (AMD EPYC).", "phonopy, phonon density of states from given force constants (12 atoms): 3 s on 4 vCPUs (AMD EPYC).", "phonopy, phonon dispersion from given force constants (12 atoms): 1 s on 4 vCPUs (AMD EPYC).", "Together these used 200 vCPU-hours."]}}